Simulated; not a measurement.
{"material": "amorphous SiO₂/largely crystalline HfO₂ with an oxide layer of Zr, at 10.9×10¹⁴ cations/cm²", "family": "thinner and thicker dipole layers between amorphous silica and largely crystalline hafnia", "design": {"dopant": "Zr", "codopant": null, "share": 50, "cations": 12}, "added_cations_1e14_per_cm2": {"Zr": 10.88}, "method": "Learned potentials made this structure. NEP89 quenched the two films, and PET-MAD relaxed them, and then, with every mass set to 25 u, melted the middle of the stack at 5000 K, held it at 3200 K for 4.5 ps, cooled it to 1400 K in 9 ps and then to 100 K, and relaxed it. r²SCAN at 500 eV (PAW, Γ point, dipole correction) then relaxed it for up to 12 steps, towards 0.12 eV/Å. Atoms tagged 0 stayed where the potentials put them, and those tagged 2 moved as one body. The undoped stacks' and crystalline oxides' values were calculated beforehand in the DFT code, with the same PAW files. A threshold shift is the vacuum step of a blank, which is the same stack with a layer of HfO₂, less this stack's. The blank's layer has as many cations as this one. What HSE06 adds to the blank is taken from a blank with eight. No cell was tested for whether bonds still join the silica to the hafnia.", "check_against_measurements": "At this dose the method failed its check. With La, Al and Y, mean shifts from the blank were 0.37 V off, where predicting no shift gives 0.29, though the three came out in the measured order. From the stack with no layer, which wasn't the check's zero, they were 0.20 V off. The measured values were interpolated or scaled from other doses, and the other elements and quantities are unchecked at this one. No measured shift was compared for Zr.", "limits": "There is no silicon channel, gate metal or fixed charge, and the layer was put at the interface by hand. The potentials have no explicit long-range electrostatics. PET-MAD's energies favour large dipoles more than r²SCAN's do, so it probably exaggerates differences between layers. The slab's free faces can set its gap. The melt's height is fixed by an assumed volume for each oxide, which the added thickness mostly repeats.", "note": "This is one small glass. Its step scatters from glass to glass by 0.6 to 1.2 V, depending on the layer, so only the mean of many is a prediction. A state's shares are as the DFT code divides it among the atoms, and another division would give other shares.", "zero_of_the_shifts": "The blank only adds HfO₂ to HfO₂, which should shift nothing, yet its vacuum step lies 0.41 ± 0.05 V from that of the stack with no layer, for an unknown cause. So the zero of these shifts is unsure by about that much, and those from the blank were mostly more negative than the measured ones. This layer's mean shift is negative from the blank and positive from the stack with no layer, so the calculation doesn't show which way it moves a threshold.", "threshold_shift_of_all_cells_V": {"mean": -0.118, "standard_error": 0.066, "cells": 128, "mean_from_the_stack_with_no_layer": 0.292}, "r2SCAN": {"vacuum_step_hafnia_less_silica_eV": -0.768, "slab_gap_eV": 4.203, "highest_filled_state_shares": {"Si": 0.0, "O": 0.96, "Hf": 0.04, "Zr": 0.0}, "lowest_empty_state_shares": {"Si": 0.0, "O": 0.37, "Hf": 0.03, "Zr": 0.59}, "threshold_shift_V": -0.748, "largest_force_left_eV_per_angstrom": 0.105, "dopants": {"Zr": {"effective_coordination_number": 5.49, "oxygen_bond_angstrom": 2.093, "share_of_its_oxygens_on_Si": 0.35, "share_of_its_oxygens_on_Hf": 0.51}}, "Si_O_Si_bridges": 40, "oxygens_on_one_Si": 15, "O_O_bonds": 0}, "structure_from_the_learned_potentials": {"cell_angstrom": [10.5, 10.5, 31.0], "elements": "Si Si O O O Si O Si Si O O Si O O Si O O O O O O Si O O Si Si Si Si O O O Si O O O O Si O Si O O O O O Si O O O Si O O Si O Si O O Si O O O Si O Si O O O O O Si O Si O Hf O Hf O O O O O O O O O Hf Hf Hf Hf O O O O O O O Hf Hf Hf O O O O O Hf Hf O O O O Hf O Hf O O O Hf O Hf Hf O Hf O O Hf O O O O Hf Hf Hf O Hf O O O O O Hf O Hf O O O O O O O Zr O Zr O O Zr O Zr O Zr Zr O O O O O Zr O O Zr Zr O O Zr O O O O O Zr Zr O", "tags": "110100111011100001001011010000100110001000000011011111000101111100111011111111111121212121222112112221222221222212122122121212212121112121111222111111111111111111111111111111111111", "positions_angstrom": [[8.523, 6.378, 12.344], [5.64, 7.487, 9.703], [6.332, 1.3, 5.442], [4.046, 4.256, 12.173], [5.314, 8.679, 8.65], [4.929, 1.329, 6.296], [5.153, 1.948, 11.588], [8.162, 3.778, 10.846], [0.538, 10.069, 13.683], [9.841, 3.925, 7.169], [6.668, 3.91, 11.447], [9.01, 1.061, 12.194], [1.43, 3.703, 11.907], [1.359, 10.039, 5.689], [8.41, 9.022, 7.636], [3.289, 8.158, 5.869], [5.456, 6.79, 6.665], [8.954, 5.045, 11.525], [3.045, 9.826, 7.882], [9.927, 9.384, 7.207], [4.419, 6.573, 10.231], [8.284, 3.799, 7.631], [2.863, 2.325, 10.219], [0.013, 0.406, 12.351], [10.483, 0.13, 6.334], [5.987, 7.698, 12.72], [7.74, 1.018, 6.217], [6.879, 6.454, 7.36], [4.402, 2.863, 6.376], [0.426, 1.409, 7.204], [3.069, 0.766, 12.437], [3.821, 6.833, 6.648], [3.861, 0.31, 5.606], [9.223, 6.636, 13.753], [9.651, 9.617, 14.425], [8.003, 7.577, 7.031], [0.567, 2.962, 7.596], [3.082, 6.84, 8.127], [1.695, 3.47, 10.31], [7.867, 2.301, 7.203], [8.279, 9.181, 9.228], [9.19, 0.723, 5.463], [6.716, 6.516, 8.979], [3.444, 5.372, 6.022], [4.472, 10.071, 8.655], [1.948, 3.514, 7.021], [8.038, 3.462, 16.096], [4.183, 0.0, 10.167], [2.856, 9.693, 6.252], [6.88, 6.364, 12.542], [8.885, 2.357, 11.204], [3.36, 5.746, 9.284], [6.356, 8.322, 11.016], [9.433, 4.008, 16.785], [8.104, 3.951, 9.223], [0.556, 2.949, 9.214], [3.469, 4.04, 6.971], [0.728, 7.998, 19.848], [7.447, 10.14, 6.998], [8.451, 1.48, 13.627], [5.431, 3.37, 12.333], [1.342, 0.555, 14.711], [2.596, 4.237, 12.954], [8.842, 7.706, 11.392], [3.98, 4.497, 8.476], [5.157, 0.792, 7.83], [2.082, 5.056, 9.959], [8.097, 10.343, 11.537], [3.769, 1.274, 11.094], [7.414, 4.981, 6.935], [8.028, 8.945, 10.796], [4.4, 7.563, 12.789], [7.569, 6.416, 21.45], [2.491, 7.883, 18.014], [7.56, 1.241, 21.411], [5.847, 7.84, 21.871], [9.367, 2.594, 21.879], [4.148, 9.716, 14.961], [5.803, 0.037, 21.635], [9.357, 0.072, 21.631], [0.613, 5.28, 19.699], [3.829, 2.025, 16.1], [2.346, 9.541, 25.549], [7.442, 7.773, 19.924], [2.344, 2.857, 24.024], [2.303, 3.98, 20.216], [5.844, 8.106, 24.029], [0.652, 6.907, 17.877], [4.094, 6.703, 23.543], [5.789, 5.351, 21.274], [9.346, 9.537, 25.554], [7.594, 9.225, 23.736], [2.344, 1.481, 25.496], [9.337, 7.878, 21.753], [2.299, 0.331, 18.013], [4.096, 0.192, 25.121], [2.397, 9.349, 19.462], [9.377, 3.886, 20.236], [2.345, 6.731, 25.499], [0.595, 9.224, 23.733], [0.597, 6.704, 23.542], [9.615, 3.267, 18.242], [0.594, 3.974, 23.731], [5.844, 2.858, 24.024], [7.596, 0.19, 25.122], [2.342, 4.29, 25.55], [7.593, 6.705, 23.543], [4.063, 2.779, 19.962], [4.093, 1.454, 23.54], [7.595, 5.441, 25.122], [0.597, 1.453, 23.538], [9.345, 2.857, 24.023], [2.306, 5.303, 21.712], [5.846, 4.286, 25.553], [5.823, 2.558, 21.881], [4.094, 5.441, 25.124], [7.596, 1.453, 23.539], [5.843, 9.138, 20.129], [0.595, 5.44, 25.121], [9.345, 6.728, 25.496], [0.597, 1.136, 21.473], [4.095, 3.975, 23.736], [2.309, 7.791, 21.947], [9.345, 8.107, 24.028], [2.375, 0.108, 21.193], [4.098, 9.227, 23.732], [9.345, 1.477, 25.492], [5.679, 2.796, 17.995], [2.346, 8.107, 24.026], [4.164, 1.306, 21.45], [0.596, 0.192, 25.12], [3.657, 5.425, 19.569], [3.994, 6.603, 21.392], [0.274, 0.053, 19.53], [5.844, 9.535, 25.558], [7.876, 5.236, 19.637], [9.345, 4.288, 25.551], [2.381, 2.605, 21.893], [5.994, 4.012, 19.687], [7.796, 9.411, 16.094], [0.645, 6.59, 21.426], [5.846, 1.475, 25.491], [7.595, 3.975, 23.734], [5.842, 6.726, 25.499], [4.246, 7.276, 15.72], [9.281, 7.961, 18.17], [6.414, 1.16, 15.855], [9.353, 5.622, 17.112], [3.958, 1.67, 18.13], [7.58, 10.332, 19.812], [7.514, 6.75, 18.008], [5.777, 8.243, 17.889], [1.55, 8.814, 13.437], [8.355, 0.732, 15.481], [5.861, 5.518, 18.242], [3.231, 0.901, 14.416], [2.083, 5.578, 17.113], [9.119, 7.828, 15.369], [5.987, 3.124, 15.923], [6.579, 8.656, 13.827], [4.03, 8.16, 20.073], [0.335, 3.59, 16.057], [2.649, 3.123, 14.141], [9.766, 0.927, 16.849], [0.553, 1.568, 18.108], [4.325, 4.595, 16.327], [2.281, 2.961, 18.044], [9.257, 9.124, 20.045], [4.024, 6.329, 17.566], [0.644, 2.595, 20.049], [0.469, 7.617, 16.032], [5.856, 8.769, 15.843], [5.718, 3.227, 13.912], [9.376, 5.353, 21.682], [7.594, 2.765, 20.049], [2.358, 5.664, 13.724], [7.241, 7.011, 16.034], [2.417, 3.848, 16.1], [2.96, 7.576, 14.152], [4.433, 0.157, 19.471]]}, "structure_after_r2SCAN": {"cell_angstrom": [10.5, 10.5, 31.0], "elements": "Si Si O O O Si O Si Si O O Si O O Si O O O O O O Si O O Si Si Si Si O O O Si O O O O Si O Si O O O O O Si O O O Si O O Si O Si O O Si O O O Si O Si O O O O O Si O Si O Hf O Hf O O O O O O O O O Hf Hf Hf Hf O O O O O O O Hf Hf Hf O O O O O Hf Hf O O O O Hf O Hf O O O Hf O Hf Hf O Hf O O Hf O O O O Hf Hf Hf O Hf O O O O O Hf O Hf O O O O O O O Zr O Zr O O Zr O Zr O Zr Zr O O O O O Zr O O Zr Zr O O Zr O O O O O Zr Zr O", "tags": "110100111011100001001011010000100110001000000011011111000101111100111011111111111121212121222112112221222221222212122122121212212121112121111222111111111111111111111111111111111111", "positions_angstrom": [[8.348, 6.346, 12.35], [5.609, 7.466, 9.681], [6.332, 1.3, 5.442], [3.925, 4.269, 12.11], [5.314, 8.679, 8.65], [4.929, 1.329, 6.296], [4.979, 1.888, 11.797], [8.05, 3.745, 10.834], [0.289, 9.98, 13.67], [9.841, 3.925, 7.169], [6.509, 3.833, 11.315], [8.84, 1.024, 12.159], [1.32, 3.691, 11.864], [1.359, 10.039, 5.689], [8.41, 9.022, 7.636], [3.289, 8.158, 5.869], [5.456, 6.79, 6.665], [8.8, 4.999, 11.569], [3.045, 9.826, 7.882], [9.927, 9.384, 7.207], [4.407, 6.543, 10.216], [8.284, 3.799, 7.631], [2.846, 2.324, 10.222], [-0.184, 0.325, 12.331], [10.483, 0.13, 6.334], [5.804, 7.642, 12.662], [7.74, 1.018, 6.217], [6.879, 6.454, 7.36], [4.402, 2.863, 6.376], [0.426, 1.409, 7.204], [2.857, 0.59, 12.33], [3.821, 6.833, 6.648], [3.861, 0.31, 5.606], [8.985, 6.601, 13.781], [9.396, 9.542, 14.402], [8.003, 7.577, 7.031], [0.567, 2.962, 7.596], [3.082, 6.84, 8.127], [1.671, 3.465, 10.3], [7.867, 2.301, 7.203], [8.279, 9.181, 9.228], [9.19, 0.723, 5.463], [6.716, 6.516, 8.979], [3.444, 5.372, 6.022], [4.472, 10.071, 8.655], [1.948, 3.514, 7.021], [7.774, 3.078, 16.035], [4.199, 0.012, 10.161], [2.856, 9.693, 6.252], [6.697, 6.311, 12.47], [8.768, 2.322, 11.178], [3.338, 5.735, 9.279], [6.264, 8.308, 10.996], [9.161, 3.721, 16.657], [8.104, 3.951, 9.223], [0.556, 2.949, 9.214], [3.469, 4.04, 6.971], [0.406, 7.664, 19.686], [7.447, 10.14, 6.998], [8.256, 1.438, 13.577], [5.31, 3.398, 12.315], [1.118, 0.48, 14.675], [2.489, 4.188, 12.917], [8.715, 7.667, 11.397], [3.98, 4.497, 8.476], [5.157, 0.792, 7.83], [2.056, 5.046, 9.934], [7.916, 10.321, 11.506], [3.673, 1.224, 11.11], [7.414, 4.981, 6.935], [7.933, 8.917, 10.782], [4.217, 7.497, 12.71], [7.281, 6.073, 21.307], [2.212, 7.581, 17.888], [7.257, 0.897, 21.255], [5.568, 7.498, 21.708], [9.07, 2.236, 21.724], [3.83, 9.435, 14.87], [5.503, -0.296, 21.479], [9.054, -0.287, 21.486], [0.32, 4.943, 19.587], [3.522, 1.791, 15.988], [2.045, 9.187, 25.392], [7.197, 7.435, 19.781], [2.043, 2.503, 23.867], [2.002, 3.646, 20.083], [5.542, 7.752, 23.872], [0.371, 6.627, 17.73], [3.793, 6.349, 23.386], [5.494, 5.02, 21.12], [9.044, 9.184, 25.397], [7.292, 8.871, 23.58], [2.042, 1.127, 25.339], [9.047, 7.53, 21.61], [2.015, 0.012, 17.889], [3.795, -0.162, 24.964], [2.115, 9.024, 19.336], [9.091, 3.551, 20.097], [2.043, 6.378, 25.342], [0.293, 8.871, 23.576], [0.296, 6.35, 23.385], [9.401, 2.983, 18.1], [0.293, 3.621, 23.574], [5.543, 2.504, 23.867], [7.294, -0.163, 24.965], [2.041, 3.936, 25.393], [7.291, 6.351, 23.386], [3.748, 2.441, 19.82], [3.792, 1.1, 23.383], [7.294, 5.087, 24.965], [0.296, 1.099, 23.381], [9.043, 2.503, 23.866], [2.02, 4.964, 21.575], [5.544, 3.932, 25.396], [5.526, 2.23, 21.705], [3.793, 5.087, 24.968], [7.294, 1.099, 23.382], [5.56, 8.796, 19.96], [0.294, 5.087, 24.964], [9.044, 6.374, 25.34], [0.296, 0.791, 21.331], [3.794, 3.621, 23.579], [2.001, 7.461, 21.775], [9.043, 7.753, 23.871], [2.084, -0.23, 21.058], [3.796, 8.874, 23.575], [9.043, 1.123, 25.335], [5.376, 2.482, 17.884], [2.044, 7.754, 23.87], [3.867, 0.959, 21.3], [0.294, -0.162, 24.963], [3.379, 5.089, 19.433], [3.704, 6.261, 21.24], [-0.014, -0.283, 19.4], [5.543, 9.181, 25.401], [7.581, 4.894, 19.503], [9.044, 3.934, 25.394], [2.08, 2.263, 21.745], [5.72, 3.675, 19.551], [7.474, 9.332, 16.081], [0.348, 6.251, 21.278], [5.544, 1.121, 25.334], [7.294, 3.621, 23.577], [5.54, 6.372, 25.342], [4.029, 7.044, 15.67], [8.973, 7.709, 17.933], [6.01, 1.023, 15.564], [9.027, 5.325, 17.009], [3.646, 1.363, 18.001], [7.288, 10.003, 19.664], [7.243, 6.437, 17.886], [5.532, 8.006, 17.836], [1.311, 8.738, 13.418], [8.011, 0.666, 15.394], [5.598, 5.203, 18.059], [3.014, 0.681, 14.305], [1.77, 5.286, 17.013], [8.862, 7.789, 15.405], [5.664, 2.97, 15.839], [6.369, 8.586, 13.791], [3.742, 7.818, 19.927], [0.03, 3.382, 15.848], [2.55, 2.988, 14.018], [9.46, 0.681, 16.743], [0.272, 1.232, 17.996], [3.993, 4.339, 16.24], [1.959, 2.654, 17.901], [8.964, 8.799, 19.913], [3.72, 6.03, 17.455], [0.354, 2.256, 19.921], [0.233, 7.446, 15.952], [5.619, 8.542, 15.801], [5.654, 3.414, 13.882], [9.078, 5.0, 21.548], [7.314, 2.422, 19.888], [2.205, 5.575, 13.71], [6.976, 6.867, 15.928], [2.088, 3.576, 15.974], [2.782, 7.525, 14.103], [4.138, -0.178, 19.318]]}, "run_times": ["melt and quench of 2 cells with the learned potential PET-MAD, 64 runs (180 atoms): 3,702 to 5,894 s each on 4 vCPUs (AMD EPYC, Intel Xeon).", "r²SCAN relaxation, 128 runs (180 atoms): 91 to 1,520 s each on 16 vCPUs (AMD EPYC, Intel Xeon).", "HSE06 single point, 4 runs (180 atoms): 464 to 622 s each on 16 vCPUs (AMD EPYC)."]}